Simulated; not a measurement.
{"material": "amorphous Ta₀.₈Tb₀.₂O₂.₃ on 4H-SiC", "family": "amorphous insulators on GaN and silicon carbide", "design": {"channel": "4H-SiC", "host": "Ta", "guest": "Tb", "share": 0.2, "nitrogen": 0}, "what": "one cell of amorphous Ta₀.₈Tb₀.₂O₂.₃", "formula": "Ta24Tb6O69", "method": "Quenched from the melt with the learned potential PET-MAD, which also gave the vibrations, and relaxed with its cell in r²SCAN (our DFT code). The gap with vibrations is from one snapshot, so its difference from the gap at rest is noisy. A gap is at Γ. It passes over one filled level for every 20 anions, and up to as many empty ones that are spread over fewer than ten atoms. The optical permittivity is from r²SCAN in VASP.", "check_against_measurements": {"summary": "Barriers for holes were compared with 18 photoemission values from three groups, mostly of simple oxides on GaN. A change of insulator within one group's values was 0.63 eV off, against 1.03 eV for predicting no change, but among the metal oxides alone it was hardly better than predicting no change. Barriers for electrons failed the same check (1.6 eV off, no better than no change), and oxynitrides, the interface's own dipole and the other properties are unchecked.", "properties": {"barrier for holes": {"bar": "missed, with an error in a change of 0.63 eV, where 0.5 was allowed and predicting no change gives 1.03", "least_change_taken_as_resolved": "0.65 eV"}}, "failed": {"barrier for electrons": "an error in a change of 1.63 eV, against a bar of 0.50 and 1.60 for predicting no change"}}, "known_limit": "Against 12 measured cases on GaN and SiC, ten of this method's conduction edges were within about 0.8 eV, as often high as low. MgO's was about 3 eV too low, and that of an oxide of Al and Ti 1.5 eV too high. So a change in the barrier for electrons between insulators was no better than predicting none. Where our DFT code holds a lanthanide's 4f shell in the core, it uses pslibrary's PAW files with an added f projector. That projector was set by agreement with VASP, so a repeat in VASP isn't wholly independent.", "caveats": ["The learned potential treated Tb as Y. DFT has Tb with its 4f shell in the core, so the edges leave out any 4f levels.", "By our own rule, a cell is partly crystallised if its cations' strongest Bragg peak is over half a perfect crystal's. Glassy ones have 0.15 to 0.4 of it, and some lie between.", "The hybrid's gaps of these glasses can miss those of real films by about 2 eV either way. Silica's is 9.9 eV against a measured 8.9 (Afanas'ev and Stesmans, 2000), and MgO's barriers on GaN are 2.3 eV for holes and 0.1 for electrons, against a measured 1.2 and 2.8 (Supardan and colleagues, 2019)."], "quench_ps": 13.8, "partly_crystallised": false, "density_g_cm3": 7.18, "optical_permittivity_zz": 3.91, "gap_ev": {"r2scan": 4.255, "hse06": 4.996, "dielectric_dependent_pbe0": 5.816, "dielectric_dependent_pbe0_with_vibrations": 5.611}, "cations": {"Ta": {"anions_around": 5.583, "median_bond_angstrom": 1.959}, "Tb": {"anions_around": 6.667, "median_bond_angstrom": 2.277}}, "largest_force_left_ev_angstrom": 0.02, "structure_from_learned_potential": {"lattice_angstrom": [[11.407, 0.0, 0.0], [0.0, 11.407, 0.0], [0.0, 0.0, 11.407]], "sites_fractional": [["Ta", 0.2124, 0.8111, 0.5491], ["Ta", 0.15, 0.359, 0.8019], ["Ta", 0.8461, 0.2219, 0.1961], ["Tb", 0.1893, 0.1636, 0.1959], ["Tb", 0.6636, 0.6506, 0.7963], ["O", 0.0421, 0.7966, 0.5825], ["O", 0.8204, 0.8671, 0.5802], ["Ta", 0.553, 0.4225, 0.4241], ["O", 0.7947, 0.7984, 0.811], ["O", 0.8198, 0.081, 0.6268], ["O", 0.0024, 0.1927, 0.1612], ["O", 0.2038, 0.7828, 0.39], ["O", 0.786, 0.2806, 0.0587], ["Ta", 0.051, 0.6549, 0.7123], ["O", 0.8718, 0.9927, 0.8218], ["O", 0.9639, 0.8427, 0.1403], ["O", 0.2115, 0.4048, 0.9493], ["O", 0.1042, 0.3844, 0.3145], ["O", 0.6158, 0.8022, 0.6759], ["O", 0.4897, 0.5766, 0.7609], ["O", 0.6804, 0.6072, 0.166], ["O", 0.3743, 0.8144, 0.6013], ["Ta", 0.7967, 0.5662, 0.0623], ["O", 0.8497, 0.7032, 0.0011], ["Ta", 0.0957, 0.2885, 0.468], ["O", 0.3089, 0.7759, 0.9316], ["Tb", 0.9734, 0.993, 0.5308], ["Ta", 0.9084, 0.8586, 0.931], ["O", 0.3365, 0.1408, 0.613], ["O", 0.8329, 0.542, 0.4166], ["O", 0.5778, 0.3266, 0.7227], ["O", 0.4654, 0.8999, 0.0391], ["O", 0.4708, 0.366, 0.2986], ["O", 0.7224, 0.5276, 0.6596], ["O", 0.6515, 0.8741, 0.1788], ["Tb", 0.8937, 0.7234, 0.4604], ["Ta", 0.3645, 0.4053, 0.0219], ["O", 0.2039, 0.6717, 0.6514], ["O", 0.4498, 0.4535, 0.5445], ["O", 0.2541, 0.0461, 0.053], ["Ta", 0.83, 0.4543, 0.567], ["O", 0.6055, 0.0127, 0.6217], ["O", 0.7729, 0.7662, 0.3127], ["O", 0.223, 0.2041, 0.8267], ["Ta", 0.43, 0.7256, 0.0314], ["Ta", 0.5163, 0.2336, 0.1904], ["Ta", 0.7418, 0.9325, 0.7115], ["O", 0.5839, 0.575, 0.3719], ["Ta", 0.5194, 0.8761, 0.5579], ["O", 0.0219, 0.6452, 0.3252], ["O", 0.5731, 0.1266, 0.0539], ["Ta", 0.1034, 0.8407, 0.2572], ["O", 0.9542, 0.8865, 0.3569], ["O", 0.6589, 0.2218, 0.258], ["O", 0.9232, 0.605, 0.6192], ["O", 0.6334, 0.9626, 0.8638], ["O", 0.9223, 0.5072, 0.1499], ["Tb", 0.6448, 0.3128, 0.9246], ["Ta", 0.8254, 0.8991, 0.2164], ["O", 0.8182, 0.056, 0.2532], ["O", 0.1343, 0.2789, 0.6278], ["O", 0.4342, 0.9883, 0.4601], ["O", 0.5676, 0.7023, 0.9573], ["O", 0.5324, 0.3623, 0.0784], ["O", 0.0185, 0.7511, 0.8384], ["Ta", 0.4467, 0.433, 0.7156], ["O", 0.7285, 0.4947, 0.9298], ["Ta", 0.2086, 0.0922, 0.7094], ["O", 0.1818, 0.9731, 0.5617], ["O", 0.5736, 0.7995, 0.4258], ["O", 0.6997, 0.3665, 0.4872], ["O", 0.2468, 0.9674, 0.8071], ["O", 0.1903, 0.8169, 0.1197], ["O", 0.4134, 0.131, 0.2769], ["O", 0.2378, 0.214, 0.4018], ["O", 0.4404, 0.3655, 0.8816], ["O", 0.4657, 0.7299, 0.2], ["O", 0.9959, 0.4256, 0.4948], ["Ta", 0.6072, 0.7176, 0.2798], ["Ta", 0.6111, 0.9682, 0.0231], ["Ta", 0.2148, 0.9163, 0.9727], ["O", 0.7942, 0.9387, 0.0385], ["O", 0.9988, 0.277, 0.8392], ["O", 0.063, 0.5049, 0.7783], ["O", 0.7464, 0.1875, 0.8193], ["O", 0.9979, 0.1665, 0.4466], ["O", 0.5178, 0.2346, 0.4821], ["O", 0.3285, 0.2844, 0.1264], ["Ta", 0.8983, 0.1741, 0.7609], ["Ta", 0.3878, 0.1432, 0.4492], ["O", 0.3747, 0.5647, 0.0583], ["Ta", 0.9708, 0.4858, 0.3157], ["O", 0.1483, 0.9901, 0.2765], ["Tb", 0.6672, 0.2069, 0.6091], ["O", 0.282, 0.4235, 0.7204], ["O", 0.0526, 0.9408, 0.9538], ["O", 0.8655, 0.346, 0.2992], ["O", 0.8548, 0.3045, 0.6491], ["O", 0.0388, 0.0821, 0.6994]]}, "structure_after_r2scan": {"lattice_angstrom": [[11.587, 0.133, 0.105], [0.133, 11.154, 0.062], [0.105, 0.062, 11.456]], "sites_fractional": [["Ta", 0.2155, 0.8061, 0.5402], ["Ta", 0.1592, 0.3556, 0.7961], ["Ta", 0.8554, 0.2399, 0.1909], ["Tb", 0.1873, 0.169, 0.197], ["Tb", 0.6587, 0.6416, 0.7968], ["O", 0.0416, 0.7923, 0.5687], ["O", 0.8176, 0.8666, 0.5888], ["Ta", 0.5642, 0.4006, 0.4008], ["O", 0.783, 0.7907, 0.8206], ["O", 0.8109, 0.085, 0.648], ["O", 0.0033, 0.2092, 0.1434], ["O", 0.2069, 0.7839, 0.3818], ["O", 0.7844, 0.3489, 0.0821], ["Ta", 0.0477, 0.6527, 0.6976], ["O", 0.8709, 0.9802, 0.8211], ["O", 0.9569, 0.8369, 0.1447], ["O", 0.2106, 0.4102, 0.9424], ["O", 0.1088, 0.3792, 0.3156], ["O", 0.6098, 0.8026, 0.6855], ["O", 0.4864, 0.5797, 0.7468], ["O", 0.6927, 0.6111, 0.1544], ["O", 0.3744, 0.811, 0.5925], ["Ta", 0.8027, 0.5389, 0.0606], ["O", 0.8678, 0.6772, 0.9953], ["Ta", 0.0985, 0.2832, 0.4685], ["O", 0.3137, 0.7879, 0.9379], ["Tb", 0.9704, 0.9902, 0.5447], ["Ta", 0.9044, 0.8411, 0.9311], ["O", 0.3395, 0.1251, 0.6059], ["O", 0.8374, 0.5405, 0.413], ["O", 0.5832, 0.3142, 0.7365], ["O", 0.4759, 0.91, 0.0422], ["O", 0.4335, 0.3687, 0.3104], ["O", 0.715, 0.5269, 0.6484], ["O", 0.6517, 0.8862, 0.187], ["Tb", 0.8841, 0.7275, 0.4618], ["Ta", 0.3574, 0.4192, 0.0172], ["O", 0.2022, 0.6639, 0.6382], ["O", 0.4842, 0.4372, 0.5421], ["O", 0.241, 0.0492, 0.049], ["Ta", 0.8269, 0.4484, 0.5658], ["O", 0.6052, 0.0086, 0.6152], ["O", 0.7754, 0.7648, 0.3066], ["O", 0.2341, 0.1983, 0.8216], ["Ta", 0.4305, 0.7352, 0.039], ["Ta", 0.4956, 0.2545, 0.1943], ["Ta", 0.7351, 0.9304, 0.7209], ["O", 0.5936, 0.5576, 0.351], ["Ta", 0.5222, 0.8674, 0.5573], ["O", 0.0254, 0.6528, 0.3302], ["O", 0.5851, 0.1443, 0.0705], ["Ta", 0.0945, 0.8372, 0.2569], ["O", 0.9404, 0.8981, 0.3562], ["O", 0.6332, 0.2838, 0.2754], ["O", 0.915, 0.6033, 0.619], ["O", 0.6368, 0.9829, 0.8687], ["O", 0.9335, 0.5059, 0.1611], ["Tb", 0.6393, 0.3183, 0.9321], ["Ta", 0.8235, 0.9066, 0.2177], ["O", 0.8077, 0.0773, 0.2341], ["O", 0.1432, 0.2697, 0.6262], ["O", 0.4437, 0.9765, 0.4462], ["O", 0.5567, 0.6935, 0.957], ["O", 0.5202, 0.3814, 0.0805], ["O", 0.0155, 0.7493, 0.8235], ["Ta", 0.4541, 0.43, 0.7082], ["O", 0.7242, 0.4954, 0.9208], ["Ta", 0.2066, 0.0889, 0.7036], ["O", 0.1778, 0.9701, 0.5598], ["O", 0.5864, 0.7802, 0.434], ["O", 0.7103, 0.3554, 0.4854], ["O", 0.234, 0.9609, 0.8053], ["O", 0.1819, 0.8142, 0.1207], ["O", 0.4104, 0.128, 0.2685], ["O", 0.237, 0.2013, 0.4001], ["O", 0.441, 0.3805, 0.8822], ["O", 0.4748, 0.733, 0.2045], ["O", 0.9982, 0.4226, 0.4988], ["Ta", 0.6155, 0.7123, 0.2777], ["Ta", 0.6166, 0.9808, 0.0313], ["Ta", 0.2027, 0.9168, 0.972], ["O", 0.791, 0.9281, 0.0381], ["O", 0.0128, 0.2756, 0.837], ["O", 0.0687, 0.4993, 0.7622], ["O", 0.7825, 0.1951, 0.8824], ["O", 0.9997, 0.1628, 0.4527], ["O", 0.5218, 0.2183, 0.4721], ["O", 0.3271, 0.2898, 0.1219], ["Ta", 0.9001, 0.1755, 0.7759], ["Ta", 0.39, 0.133, 0.4436], ["O", 0.3585, 0.5779, 0.064], ["Ta", 0.9776, 0.4901, 0.3193], ["O", 0.1334, 0.992, 0.2704], ["Tb", 0.6619, 0.2041, 0.6044], ["O", 0.293, 0.4147, 0.7095], ["O", 0.0419, 0.9306, 0.9565], ["O", 0.8794, 0.3338, 0.3145], ["O", 0.8503, 0.306, 0.666], ["O", 0.0382, 0.0803, 0.7052]]}, "run_times": ["r²SCAN and HSE06 on the channel's crystal in our DFT code (8 atoms): 8 s on 16 vCPUs (Intel Xeon).", "melt, quench and vibrations of the glass with PET-MAD, 6 runs (99 atoms): 1,181 to 1,871 s each on 4 vCPUs (AMD EPYC, Intel Xeon).", "r²SCAN relaxation of the glass in our DFT code, 6 runs (99 atoms): 230 to 489 s each on 16 vCPUs (AMD EPYC, Intel Xeon).", "levels of the glass in our DFT code, once with HSE06 and twice with dielectric-dependent PBE0, 6 runs (99 atoms): 215 to 563 s each on 16 vCPUs (AMD EPYC, Intel Xeon).", "melt and quench of the insulator on the channel with PET-MAD, 10 runs (279 atoms): 994 to 2,806 s each on 16 vCPUs (AMD EPYC).", "r²SCAN relaxation of the stack in our DFT code, 10 runs (375 atoms): 221 to 491 s each on 16 vCPUs (AMD EPYC, Intel Xeon)."]}